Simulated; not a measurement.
{"formula": "Cu2Al6O5(BO3)4", "space_group": "Cm", "property": "altermagnetism and spin splitting", "method": {"name": "r²SCAN+U (U = 3 eV on Cu)", "program": "dft", "known_error": "Its classing of a given order agreed with a second analysis for all 137 antiferromagnets in our tests, so it is as sure as the calculated order and structure."}, "notes": ["The remaining notes are on the crystal's structure and ground state.", "In our tests on ten oxides and oxychlorides of divalent Cu, the gap in r²SCAN with a U missed measured ones by 0.4 eV on average, and was from 1.0 too narrow to 0.4 too wide.", "r²SCAN+U can choose the wrong magnetic order, or give one to a crystal that really has none."], "structure": {"cell": {"a": 14.792, "b": 5.673, "c": 10.577, "beta": 134.37}, "sites": [["Cu", "2a", 0, 0, 0], ["Cu", "2a", 0.1572, 0, 0.9465], ["Al", "2a", 0.2127, 0, 0.3721], ["Al", "2a", 0.3705, 0, 0.3188], ["Al", "4b", 0.4323, 0.2509, 0.1538], ["Al", "4b", 0.4402, 0.2485, 0.6638], ["B", "2a", 0.4189, 0, 0.8988], ["B", "2a", 0.6814, 0, 0.8902], ["B", "2a", 0.6876, 0, 0.4189], ["B", "2a", 0.9448, 0, 0.4173], ["O", "2a", 0.0432, 0, 0.2302], ["O", "2a", 0.2047, 0, 0.1951], ["O", "2a", 0.3346, 0, 0.1083], ["O", "2a", 0.3969, 0, 0.5156], ["O", "2a", 0.4261, 0, 0.7749], ["O", "2a", 0.5591, 0, 0.2869], ["O", "2a", 0.8111, 0, 0.0338], ["O", "2a", 0.9408, 0, 0.5416], ["O", "2a", 0.9735, 0, 0.7998], ["O", "4b", 0.1146, 0.2952, 0.8182], ["O", "4b", 0.2533, 0.2875, 0.4841], ["O", "4b", 0.4164, 0.2046, 0.964], ["O", "4b", 0.444, 0.2883, 0.3509]], "relaxed_in": "r²SCAN+U (U = 3 eV on Cu)", "starting_structure": "a calculated one from the Materials Project"}, "values": {"is_altermagnet": false, "largest_spin_moment_within_a_sphere_μB": 0.72}, "ground_state": {"method": "r²SCAN+U", "program": "dft", "energy_above_hull_meV_per_atom": 8, "magnetic_order": "antiferromagnetic"}, "notes_on_the_results": {"notes": ["In the calculated order, spins are parallel out to 2.75 Å, and opposed in half of the Cu1–Cu2 pairs at 5.48 Å and in all of the Cu1–Cu1 pairs at 5.67 Å. An element's sites are numbered as they come in the structure. The real crystal's pattern can be another.", "It isn't an altermagnet, since a translation takes one spin's atoms to the other's, which makes the two spins' bands the same at every k-point. None of the orders that were searched is one."]}}